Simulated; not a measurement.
{"what": "The passage of one Si atom through graphene with a divacancy whose 4 rim atoms are replaced by O.", "series": ["Non-metal atoms through graphene with a divacancy whose 4 rim atoms are replaced by O (the atom changes)", "Si atoms through openings in graphene (the opening changes)"], "method": "Plane-wave PAW DFT in VASP 6.6.1, with Gaussian smearing of 0.05 eV, and a correction of the energy for the cell's dipole. Structures, and every value that names no other method, are from r²SCAN+rVV10 on a shifted 2×2 k-mesh, at its own lattice constant. Structures, paths and vibrations are on quicker settings (450 eV, coarser grids and softer datasets), and the values under energies are single points at 500 eV. At each minimum and top the next lower total moment was tried too. So was the next higher, if the free guest and the empty sheet have that much, if moments were opposed, or if the gap for turning a spin was under 1.2 eV. Where a low-lying state had two or more unpaired electrons on separate atoms, one start with those opposed was tried as well. The values of HSE06+D3(BJ), rev-vdW-DF2, RPBE+D3(0) are single points at those structures, from r²SCAN+rVV10's lowest spin state and any of another total within 0.4 eV, and not their own minima or saddles. D3 is added by the library dftd3, with no three-body term. Each value under energies includes the change that r²SCAN+rVV10 gave on a shifted 4×4 k-mesh. The periodic cell is neutral, with one guest, and the sheet free-standing, with no substrate or field. Spin is collinear, with no spin–orbit coupling. Energies are static, with no zero-point or thermal terms, except where they say so.", "search": "The learned potential PET-MAD-S 1.6 proposed the structures: it dropped the atom on up to ten spots of each face (or of one, where they're alike) and put it at 16 random places in the sheet, all within 2.5 Å of the defect's middle, and relaxed 7 ways through, of which 2 had their minima relaxed in DFT. The minima and tops given here were then relaxed in r²SCAN+rVV10, with every atom free and the cell fixed, by our own optimiser. A hop's images were roughly relaxed across it, each with a spring to its proposed place, and its saddle was then converged with no spring. A saddle's order was tested only in the guest's own vibrations. The atom was also dropped into the widest channel in r²SCAN+rVV10 itself, and straight over the potential's best landing if that lay within the sheet and no other drop had reached it. The path is the lowest over all those hops, which may be joined through copies by symmetry. Hops that looked far lower than the highest weren't climbed. No path was tried on which the atom stays behind in place of one of the sheet's, or carries one away, so a lower route may exist.", "lab_check": "This kind missed its only measured barrier: r²SCAN+rVV10 gives 4.2 eV for H through flat graphene, four times the 1.0 eV that one lab infers for it (Sun et al., arXiv:1912.09220), perhaps of another process. H's binding to graphene is within 3% of a value inferred from its lifetime on graphite, and Si's bond in graphene's vacancy within 4% of its imaged length. Six of seven observed sites or moments are right. The exception is H on h-BN, which is seen on B in a thin film, and here rests unbonded. Nothing is checked for the chalcogenides, or for a barrier at a defect.", "known_errors": "The search can miss a lower path or minimum. Two random cases that were searched again, harder and from another seed, gave the same within 1 meV, which is too few to say how often. The cell's size is still untested for atoms. The other functionals are at the main one's lattice constant, so part of their spread is strain. In graphene and h-BN, RPBE gains about 0.8 eV for each Å by which the sheet's bonds lengthen in all, which can be most of a low barrier, and rev-vdW-DF2 a third of that. ", "definitions": "A minimum counts if the guest has pulled none of the sheet's atoms from its place and lies within 3.3 Å of the defect's axis, or else only where no other was found. A landing is the lowest such one that an atom dropped from that side relaxed into, which can lie within the sheet, or any lower one on the paths at over 0.5 Å from the middle on that side, if the way from there has the same top. A barrier is the path's top over that landing, so it leaves out the energy to get away again afterwards. The binding energy is the free atom's and the empty sheet's, less that of the deepest minimum that counts, which needn't lie on the path. A height is over the sheet's middle plane, as that lies about the atom. ", "empty_sheet": {"cell": "C66O4", "lattice_constant_A": 2.456, "faces_are_alike": true, "widest_straight_channel_radius_to_the_nuclei_A": 1.9, "buckling_A": 0.0, "cell_moment_muB": 0, "about": "It was relaxed from the lowest form that an earlier search, in our DFT code, had found from starts near the plain cut. One whose atoms have hopped to other sites could be lower.", "largest_move_as_the_opening_relaxed_A": 0.1}, "free_atom_moment_muB": {"r²SCAN+rVV10": 2.0, "HSE06+D3(BJ)": 2.0, "rev-vdW-DF2": 2.0, "RPBE+D3(0)": 2.0}, "outcome": "A trap lies on the path, out of which the atom has to climb about 3.1 eV in r²SCAN+rVV10, more than the barrier from above. In r²SCAN+rVV10 the top lies 1.6 eV under the free atom, so the barrier and any rate are only those of moving between two bound sites, and not of getting free. In r²SCAN+rVV10 the opening holds the atom 2.2 eV more tightly than the perfect sheet's face does, so getting away costs more than passing.", "energies": {"barrier_from_above_eV": {"r²SCAN+rVV10": 0.9, "HSE06+D3(BJ)": 1.13, "rev-vdW-DF2": 0.84, "RPBE+D3(0)": 0.71}, "binding_energy_eV": {"r²SCAN+rVV10": 2.79, "HSE06+D3(BJ)": 2.76, "rev-vdW-DF2": 2.83, "RPBE+D3(0)": 2.6}, "top_over_the_free_atom_eV": {"r²SCAN+rVV10": -1.58, "HSE06+D3(BJ)": -1.28, "rev-vdW-DF2": -1.64, "RPBE+D3(0)": -1.36}, "top_over_the_deepest_minimum_eV": {"r²SCAN+rVV10": 1.21, "HSE06+D3(BJ)": 1.48, "rev-vdW-DF2": 1.19, "RPBE+D3(0)": 1.23}, "deepest_minimum_over_an_adatom_on_the_perfect_sheet_eV": {"r²SCAN+rVV10": -2.22, "HSE06+D3(BJ)": -2.22, "rev-vdW-DF2": -2.15, "RPBE+D3(0)": -2.17}, "top_over_an_adatom_on_the_perfect_sheet_eV": {"r²SCAN+rVV10": -1.01, "HSE06+D3(BJ)": -0.74, "rev-vdW-DF2": -0.96, "RPBE+D3(0)": -0.93}}, "agreement": {"barrier_from_above": "The 4 functionals span 0.42 eV (47% of r²SCAN+rVV10's value), and agree on the sign.", "binding_energy": "The 4 functionals span 0.23 eV (8% of r²SCAN+rVV10's value), and agree on the sign.", "top_over_the_free_atom": "The 4 functionals span 0.36 eV (23% of r²SCAN+rVV10's value), and agree on the sign."}, "the_guest's_vibrations_per_cm": {"about": "Harmonic, and negative where imaginary. The sheet is held still, so the top's lowest, which is taken as the one along the path, can be real. Those under about 100, or 200 for H, are within the noise.", "at_the_landing_from_above": [227, 383, 439], "at_the_top": [350, 360, 608]}, "what_zero_point_energy_would_add_to_the_barrier_eV": 0.0, "landing_from_above": {"height_A": 1.11, "nearest_neighbours_A": {"O": [1.77], "C": [1.9]}, "moment_in_the_guest's_paw_sphere_muB": 0.0, "guest_bader_charge_e": 1.54, "largest_move_of_a_sheet_atom_A": 1.04, "sheet_bonds_opened": ["C–O from 1.38 to 2.41 Å"], "cell_moment_muB": 0}, "deepest_minimum": {"height_A": -1.25, "nearest_neighbours_A": {"O": [1.66], "C": [1.88]}, "moment_in_the_guest's_paw_sphere_muB": 0.0, "guest_bader_charge_e": 1.53, "largest_move_of_a_sheet_atom_A": 1.98, "sheet_bonds_opened": ["C–O from 1.38 to 2.63 Å"], "cell_moment_muB": 0}, "top_of_the_path": {"height_A": -0.79, "nearest_neighbours_A": {"O": [1.62], "C": [1.85, 1.85]}, "moment_in_the_guest's_paw_sphere_muB": 0.0, "guest_bader_charge_e": 2.0, "largest_move_of_a_sheet_atom_A": 2.52, "sheet_bonds_opened": ["C–O from 1.38 to 2.91 Å"], "cell_moment_muB": 0, "energy_of_deforming_the_sheet_alone_eV": 7.06}, "lower_minimum_with_an_atom_of_the_sheet_out_of_its_place": {"under_the_deepest_that_counts_on_the_quicker_settings_eV": 1.84, "height_A": -0.59, "from_the_axis_A": 1.64, "nearest_neighbours_A": {"O": [1.53], "C": [1.79, 1.8]}, "sheet_bonds_opened": ["C–O from 1.38 to 3.05 Å", "C–O from 1.38 to 2.99 Å"]}, "path": {"about": "From above to below, in r²SCAN+rVV10 on the quicker settings and the coarser mesh. Energies count from the landing from above, and the images' include the smearing's entropy. Images are only roughly relaxed, on springs, and can lie a few per cent over a saddle. Of two humps in a hop that mirror each other only one was climbed.", "steps": [{"minimum_eV": 0.0, "height_A": 1.11, "nearest_neighbours_A": {"O": [1.77], "C": [1.9]}}, {"hop": "climbed", "top_eV": 0.83, "images_height_A": [1.11, 0.75, 0.01, 0.29, -0.25, -0.59], "images_eV": [0.0, 0.25, 0.83, -0.68, -1.87, -2.15], "images_cell_moment_muB": [0.0, 0.0, 0.0, 0.0, 0.0, 0.0]}, {"minimum_eV": -2.15, "height_A": -0.59, "nearest_neighbours_A": {"O": [1.53], "C": [1.79, 1.8]}}, {"hop": "climbed", "top_eV": 0.91, "images_height_A": [-0.59, -0.43, -0.26, -0.01, -0.05, -0.79, -0.43, -0.72, -0.97, -1.17, -1.32, -1.45], "images_eV": [-2.15, -2.06, -1.85, -1.4, -0.33, 0.91, 0.7, 0.51, 0.3, 0.09, -0.05, -0.09], "images_cell_moment_muB": [0.0, 0.0, 0.0, 0.0, 0.0, 0.0, 0.0, 0.0, 0.0, 0.0, 0.0, 0.0]}, {"minimum_eV": -0.09, "height_A": -1.45, "nearest_neighbours_A": {"O": [1.65], "C": [1.87]}}, {"hop": "climbed", "top_eV": 0.78, "images_height_A": [-1.45, -1.53, -1.43, -1.27, -1.11], "images_eV": [-0.09, 0.1, 0.78, 0.21, 0.0], "images_cell_moment_muB": [0.0, 0.0, 0.0, 0.0, 0.0]}, {"minimum_eV": 0.0, "height_A": -1.11, "nearest_neighbours_A": {"O": [1.77], "C": [1.9]}}], "crosses_this_far_from_the_axis_A": 1.3, "higher_paths_tops_eV": [1.61]}, "structures": {"about": "Cartesian positions in Å, from r²SCAN+rVV10, of the guest and then of 24 of the sheet's atoms about its way.", "cell": [[14.737, 0.0, 0.0], [-7.368, 12.762, 0.0], [0.0, 0.0, 14.0]], "empty": ["C -1.78 2.49 0.00", "O -0.58 1.81 0.00", "C -1.82 3.89 0.00", "O 0.58 -1.81 0.00", "C 1.78 -2.49 0.00", "O 1.86 0.40 0.00", "C 3.05 -0.30 0.00", "C 0.63 2.49 0.00", "C 1.84 1.79 0.00", "C -0.60 4.62 0.00", "C 0.63 3.90 0.00", "C 2.99 -1.72 0.00", "C 4.28 0.37 0.00", "C 3.07 2.50 0.00", "C 1.85 4.62 0.00", "C 3.07 3.91 0.00", "C -4.28 -0.37 0.00", "C -3.07 -2.50 0.00", "C -3.05 0.30 0.00", "O -1.86 -0.40 0.00", "C -4.25 2.45 0.00", "C -2.99 1.72 0.00", "C -1.84 -1.79 0.00", "C -0.63 -2.49 0.00"], "landing_from_above": ["Si -0.47 1.23 0.78", "C -1.90 2.46 0.55", "O -0.24 1.56 -0.95", "C -1.85 3.84 0.23", "O 0.59 -1.78 0.03", "C 1.79 -2.47 -0.04", "O 1.97 0.43 -0.55", "C 3.10 -0.30 -0.28", "C 0.76 2.43 -0.63", "C 1.99 1.80 -0.50", "C -0.61 4.54 -0.05", "C 0.62 3.84 -0.31", "C 3.00 -1.72 -0.14", "C 4.32 0.37 -0.17", "C 3.16 2.51 -0.29", "C 1.85 4.59 -0.22", "C 3.10 3.92 -0.22", "C -4.33 -0.36 0.23", "C -3.08 -2.47 0.15", "C -3.16 0.35 0.35", "O -1.91 -0.33 0.32", "C -4.34 2.48 0.28", "C -3.11 1.76 0.43", "C -1.84 -1.75 0.20", "C -0.63 -2.44 0.10"], "deepest_minimum": ["Si -0.13 -1.22 -1.61", "C -1.81 2.48 0.03", "O -0.60 1.79 -0.02", "C -1.84 3.88 0.04", "O 1.33 -1.99 -1.82", "C 2.03 -2.54 -0.80", "O 1.87 0.36 -0.27", "C 3.09 -0.33 -0.22", "C 0.62 2.46 -0.04", "C 1.83 1.76 -0.12", "C -0.61 4.60 0.07", "C 0.62 3.88 0.03", "C 3.10 -1.75 -0.31", "C 4.28 0.37 -0.04", "C 3.06 2.48 -0.06", "C 1.84 4.60 0.05", "C 3.06 3.90 0.01", "C -4.33 -0.36 0.26", "C -3.15 -2.50 0.28", "C -3.11 0.31 0.18", "O -1.95 -0.42 0.18", "C -4.28 2.47 0.08", "C -3.02 1.73 0.09", "C -1.95 -1.80 0.13", "C -0.75 -2.37 -0.26"], "top_of_the_path": ["Si -0.64 1.48 -1.30", "C -1.95 2.43 -0.41", "O 0.26 2.38 -2.30", "C -1.88 3.84 -0.31", "O 0.58 -1.79 0.00", "C 1.78 -2.48 -0.02", "O 1.97 0.42 -0.31", "C 3.09 -0.31 -0.08", "C 0.77 2.44 -0.57", "C 1.98 1.79 -0.29", "C -0.62 4.55 -0.29", "C 0.64 3.86 -0.30", "C 2.99 -1.73 -0.04", "C 4.31 0.36 0.07", "C 3.13 2.49 -0.01", "C 1.84 4.59 -0.08", "C 3.08 3.91 0.02", "C -4.32 -0.38 0.17", "C -3.08 -2.48 0.11", "C -3.13 0.32 0.08", "O -1.90 -0.36 0.05", "C -4.33 2.46 0.11", "C -3.11 1.73 -0.05", "C -1.86 -1.76 0.07", "C -0.64 -2.46 0.05"]}, "run_times": ["r²SCAN+rVV10 relaxations of the perfect sheet's unit in VASP, at eight lattice constants (2 atoms): 292 s on 8 vCPUs (AMD EPYC).", "r²SCAN+rVV10 relaxation in VASP, with any trials of other spin states, 11 runs (70 to 71 atoms): 1,298 to 13,410 s each on 16 vCPUs (AMD EPYC, Intel Xeon).", "a search for resting places and paths, by the learned potential PET-MAD-S 1.6 (71 atoms): 878 s on 8 vCPUs (AMD EPYC).", "r²SCAN+rVV10 relaxation of one image across its path, in VASP, 72 runs (71 atoms): 637 to 6,083 s each on 16 vCPUs (AMD EPYC, Intel Xeon).", "r²SCAN+rVV10 search for a saddle in VASP, with the guest's vibrations and any trials of other spin states there, 6 runs (71 atoms): 2,457 to 14,669 s each on 16 vCPUs (AMD EPYC, Intel Xeon).", "r²SCAN+rVV10 search for a saddle in VASP, which didn't settle, 3 runs (71 atoms): 4,362 to 17,909 s each on 16 vCPUs (AMD EPYC, Intel Xeon).", "r²SCAN+rVV10 search for the lowest crossing of two spin states, in VASP, 9 runs (71 atoms): 4,391 to 18,554 s each on 16 vCPUs (AMD EPYC, Intel Xeon).", "single points in VASP, with any trials of other spin states, by r²SCAN+rVV10, rev-vdW-DF2, RPBE+D3(0), 4 runs (70 to 71 atoms): 3,358 to 7,563 s each on 16 vCPUs (AMD EPYC, Intel Xeon).", "single points in VASP, with any trials of other spin states, by r²SCAN+rVV10, HSE06+D3(BJ), 4 runs (70 to 71 atoms): 2,061 to 7,267 s each on 32 vCPUs (AMD EPYC, Intel Xeon).", "single points in VASP, with any trials of other spin states, by r²SCAN+rVV10 (70 atoms): 6,135 s on 16 vCPUs (Intel Xeon).", "the guest's vibrations by finite differences, in r²SCAN+rVV10, in VASP (71 atoms): 589 s on 16 vCPUs (Intel Xeon).", "single points in VASP, with any trials of other spin states, by r²SCAN+rVV10, rev-vdW-DF2, RPBE+D3(0) (1 atoms): 624 s on 8 vCPUs (AMD EPYC).", "single points in VASP, with any trials of other spin states, by r²SCAN+rVV10, HSE06+D3(BJ) (1 atoms): 360 s on 8 vCPUs (AMD EPYC).", "single points in VASP, with any trials of other spin states, by r²SCAN+rVV10 (1 atoms): 328 s on 8 vCPUs (AMD EPYC)."]}